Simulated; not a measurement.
{"formula": "Cu3PdBr8", "space_group": "C2/m", "property": "Bader charges", "method": {"name": "r²SCAN+U+rVV10 (U = 3 eV on Cu), with Bader's analysis of the density", "program": "our DFT code", "known_error": "In our tests on over 100 crystals, our DFT code's and VASP's mean charges of an element differed by 0.01 e in the median, and by about 0.3 e at most, in perchlorates, where our DFT code's match a calculation with all the electrons."}, "notes": ["Sites are numbered by element in the order of the structure's list, and are given only where an element's atoms differ by 0.05 e or more.", "A Bader charge is not an oxidation state: in a salt it's usually smaller, and in an alloy it also counts how the atoms share the space.", "Our own script averages the atoms' charges, and gives any maximum of the density on a bond between two like atoms of a non-metal or metalloid to those atoms.", "The remaining notes are on the crystal's structure and ground state.", "A non-collinear magnetic order, of which none was calculated, may be lower.", "In our tests on five chlorides and bromides, the gap in r²SCAN with a U was up to 1.5 eV too narrow.", "r²SCAN+U+rVV10 can choose the wrong magnetic order, or give one to a crystal that really has none.", "Where Cu is beyond divalent, the gap and the moments can be false: r²SCAN with a U gave both to LaCuO₃, whose films are paramagnetic metals (Wang et al., arXiv:2504.07369, 2025)."], "caution": "The crystal's structure or ground state is in some doubt; see the notes after the results.", "structure": {"cell": {"a": 14.494, "b": 6.996, "c": 7.091, "beta": 121.09}, "sites": [["Cu", "2a", 0, 0, 0], ["Cu", "4e", 0.25, 0.25, 0], ["Pd", "2b", 0, 0.5, 0], ["Br", "4i", 0.2318, 0, 0.7476], ["Br", "4i", 0.2536, 0, 0.2412], ["Br", "8j", -0.0039, 0.2484, 0.758]], "relaxed_in": "r²SCAN+U+rVV10 (U = 3 eV on Cu)", "starting_structure": "a calculated one from the Alexandria database"}, "values": {"mean_charges_e": {"Cu": 0.8, "Pd": 0.49, "Br": -0.36}, "charges_of_unlike_sites_e": {"Br1": -0.4, "Br2": -0.4, "Br3": -0.32}, "mean_basin_volumes_Å3": {"Cu": 12.5, "Pd": 18.1, "Br": 31.6}}, "ground_state": {"method": "r²SCAN+U+rVV10", "program": "our DFT code", "energy_above_hull_meV_per_atom": 9, "magnetic_order": "antiferromagnetic"}, "notes_on_the_results": {"notes": ["The remaining notes are on the crystal's structure and ground state.", "In its magnetic order, a distortion shifts atoms by up to 0.02 Å, which is averaged out in the structure that is given."]}, "run_times": {"this_property": ["Our DFT code, r²SCAN+U+rVV10 single point with Bader charges (24 atoms, 144 k-points, spin-polarised): 1.8 min on 16 vCPUs (AMD EPYC)."]}}